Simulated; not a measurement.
{"formula": "PbSO4", "space_group": "Pnma", "property": "relaxed structure and ground state", "method": {"name": "PBE+D3", "program": "dft", "in_general": "The crystal is relaxed with density functional theory in a plane-wave PAW code, using PBE+D3, with spin. That is PBE, a GGA functional, with the D3(BJ) correction for dispersion forces. DFT starts from a learned potential's guess (PET-MAD or PET-OMat) where that lies near the starting structure, and from the starting structure too where the guess goes far. A few collinear magnetic orders are tried wherever a moment survives, and the relaxation keeps the starting symmetry unless such an order lowers it. All this is at 0 K, for perfectly ordered crystals, without zero-point energy, spin–orbit coupling or a Hubbard U.", "caveats": ["Spin–orbit coupling, which is left out, may narrow this gap. In our tests on 186 insulators with lead, pooled over methods from PBE and r²SCAN to hybrids and G₀W₀, it took 0.3 eV off the gap in the median, and up to 1.4."]}, "caution": "Some of these results are doubtful; see the notes after them.", "structure": {"cell": {"a": 8.572, "b": 5.466, "c": 7.06}, "sites": [["Pb", "4c", 0.1823, 0.25, 0.1646], ["S", "4c", 0.0644, 0.25, 0.6843], ["O", "4c", 0.1955, 0.25, 0.5449], ["O", "4c", 0.4094, 0.25, 0.9059], ["O", "8d", 0.0806, 0.0268, 0.8096]], "relaxed_in": "PBE+D3", "starting_structure": "a measured one from the Crystallography Open Database", "before_relaxation": {"space_group": "Pnma", "cell": {"a": 8.48, "b": 5.398, "c": 6.958}, "sites": [["Pb", "4c", 0.1878, 0.25, 0.1672], ["S", "4c", 0.0638, 0.25, 0.6837], ["O", "4c", 0.1928, 0.25, 0.5474], ["O", "4c", 0.4079, 0.25, 0.9047], ["O", "8d", 0.0809, 0.0253, 0.809]]}}, "values": {"volume_Å3_per_atom": 13.78, "density_g_per_cm3": 6.09, "formation_energy_eV_per_atom": -1.509, "band_gap_eV": 4.02, "least_direct_gap_eV": 4.22, "magnetic_order": "none"}, "measured": ["Measured at an unlisted temperature: a = 8.480 Å, b = 5.398 Å and c = 6.958 Å (Antao, American Mineralogist, 2012; COD 9015524). The relaxed volume is 3.9% larger. In the measured cell, the relaxed fractional coordinates put every atom within 0.05 Å of its measured place."], "notes_on_the_results": {"notes": ["Relaxed PbSO₄: space group Pnma, 24 atoms in the primitive cell, 13.78 Å³ per atom, 6.09 g/cm³", "Neighbours: Pb has 10 O at 2.67 to 3.05 Å [2 more O at 3.32 Å]. S has 4 O (1 at 1.47, 1 at 1.49 and 2 at 1.51 Å). O1 has 1 S at 1.49 Å and 3 Pb (1 at 2.69 and 2 at 3.05 Å). O2 has 1 S at 1.47 Å and 1 Pb at 2.67 Å (S–O–Pb 162°). O3 has 1 S at 1.51 Å and 3 Pb (1 at 2.72, 1 at 2.73 and 1 at 2.92 Å).", "Formation energy: −1.509 eV per atom, from fcc Pb (space group Fm-3m), orthorhombic S₈ (space group Fddd) and O₂ molecules.", "D3's coefficients for Pb aren't steady in this crystal. As its lengths go from 85% to 102%, their change moves D3's energy by 16.5 meV per atom, by the program s-dftd3. In our tests of HSE06+D3, crystals in which it moved by over 8 meV per atom typically came out 2% larger in volume than in r²SCAN+rVV10, and others 3% smaller. So this cell and its energy may be false.", "Magnetism: no moments survive from a start with parallel spins.", "Band gap (PBE+D3): 4.02 eV, indirect, from a point near k = (0, 0.28, 0) to the zone-boundary point k = (0, 0.5, 0.5). The least direct gap is 4.22 eV, at the zone-boundary point k = (0, 0.5, 0.5). Spin–orbit coupling, which is left out, may narrow this gap. In our tests on 186 insulators with lead, pooled over methods from PBE and r²SCAN to hybrids and G₀W₀, it took 0.3 eV off the gap in the median, and up to 1.4. Here k is in the reciprocal axes of the conventional cell."], "on_the_method": {"caveats": ["D3's coefficients for Pb aren't steady in this crystal. As its lengths go from 85% to 102%, their change moves D3's energy by 16.5 meV per atom, by the program s-dftd3. In our tests of HSE06+D3, crystals in which it moved by over 8 meV per atom typically came out 2% larger in volume than in r²SCAN+rVV10, and others 3% smaller. So this cell and its energy may be false.", "D3's coefficients change steeply with this crystal's size, which may have given it a false cell, energy, modulus or magnetic order."]}}, "run_times": {"this_calculation": ["PBE+D3 single point (24 atoms, 36 k-points, spin-polarised): 31 s on 4 vCPUs (Intel Xeon).", "PBE+D3 relaxation (24 atoms, 36 k-points, 16 steps): 2.4 min on 4 vCPUs (Intel Xeon).", "PBE+D3 relaxation (24 atoms, 120 k-points, 2 steps): 8 s on 16 vCPUs (AMD EPYC).", "PBE+D3 single point with band energies (24 atoms, 36 k-points, bands at 57 k-points): 5 s on 16 vCPUs (AMD EPYC).", "PBE+D3 single point with band energies (24 atoms, 36 k-points, bands at 24 k-points): 29 s on 4 vCPUs (Intel Xeon).", "s-dftd3, D3 dispersion energies at several volumes (24 atoms): 1 s on 4 vCPUs (AMD EPYC).", "Together these used 17 vCPU-minutes."]}}